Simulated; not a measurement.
{"formula": "AgIn5S8", "space_group": "F-43m", "property": "relaxed structure and formation energy", "method": {"name": "r²SCAN", "program": "dft", "known_error": "On compounds other than oxides and halides in our tests, it missed measured formation enthalpies by 0.06 eV per atom and volumes by 1.6% on average. Its competing phases and elements may have used one too. Put on one zero, their energies agreed within 0.13 meV per atom in nine of ten, but about one magnetic run in fifty ended in another state."}, "notes": ["A learned potential took the relaxation's first steps, and DFT finished it. No distortion of lower symmetry was looked for, except any that an order of spins or orbitals brings, so the crystal may be unstable against one.", "The hull is built from a list of measured and predicted phases of these elements, in the same method. Most of those were relaxed by a learned potential and then loosely by DFT, which in a few left the potential's cell as it was.", "In our tests the cohesive energies of 22 transition metals missed by 0.4 eV per atom on average, and a compound carries its elements' errors in proportion.", "A label such as In1 counts that element's sites, in the structure's order.", "The formation energy is relative to fcc Ag, tetragonal In and orthorhombic S₈.", "The relaxed crystal is itself among the listed phases, one from the Materials Project.", "r²SCAN puts Cu's and Ag's filled d levels too high, so such a compound's gap is typically 0.6 to 1.1 eV too narrow, and can close."], "caution": "Some of these results are doubtful; see the notes after them.", "values": {"formation_energy_eV_per_atom": -0.725, "energy_above_hull_meV_per_atom": 0, "cohesive_energy_eV_per_atom": 3.47, "band_gap_eV": 0.45, "gap_is_direct": false, "least_direct_gap_eV": 0.51, "density_g_per_cm3": 4.84, "volume_Å3_per_atom": 23.01, "magnetic_order": "none", "dimensions_of_bonding": 3, "is_polar": false, "nearest_neighbours_Å": {"Ag–S": 2.5, "In–S": 2.52}, "neighbours": {"Ag": "4 S at 2.50 Å [AgS₄ tetrahedron]", "In1": "4 S at 2.52 Å [InS₄ tetrahedron]", "In2": "6 S (3 at 2.58 and 3 at 2.70 Å) [InS₆ octahedron, angles 83 to 94°]", "S1": "4 In (1 at 2.52 and 3 at 2.70 Å)", "S2": "1 Ag at 2.50 Å and 3 In at 2.58 Å"}, "shortest_distances_of_other_pairs_Å": {"In–In": 3.67}, "lowest_mixture_of_other_formulas": [{"formula": "In2S3", "space_group": "I4_1/amd", "share_of_atoms": 0.714, "formation_energy_eV_per_atom": -0.767, "structure_is_from": "the Materials Project"}, {"formula": "AgInS2", "space_group": "I-42d", "share_of_atoms": 0.286, "formation_energy_eV_per_atom": -0.576, "structure_is_from": "the Materials Project"}], "energy_above_that_mixture_meV_per_atom": -13}, "measured": ["Measured on AgIn5S8 (alloy, Fd-3m): band gap 1.84 eV (ellipsometry).", "Measured on AgIn5S8 (alloy, Fd-3m): band gap 1.8 eV (optical absorption).", "Measured on AgIn5S8 (alloy, Fd-3m): band gap 1.79 eV (300 K, optical absorption edge).", "Measured on AgIn5S8 (spinel, Fd-3m): density 4.85 g/cm³ (experimental, not X-ray)."], "structure": {"cell": {"a": 10.882}, "sites": [["Ag", "4a", 0, 0, 0], ["In", "4c", 0.25, 0.25, 0.25], ["In", "16e", 0.6309, 0.6309, 0.6309], ["S", "16e", 0.3839, 0.3839, 0.3839], ["S", "16e", 0.8676, 0.8676, 0.8676]], "relaxed_in": "r²SCAN", "before_relaxation": {"source": "a calculated one from the Materials Project", "space_group": "F-43m", "cell": {"a": 10.884}, "sites": [["Ag", "4a", 0, 0, 0], ["In", "4c", 0.25, 0.25, 0.25], ["In", "16e", 0.631, 0.631, 0.631], ["S", "16e", 0.3839, 0.3839, 0.3839], ["S", "16e", 0.8677, 0.8677, 0.8677]]}}, "notes_on_the_results": {"notes": ["With a gap as narrow as this crystal's, r²SCAN can put the wrong valley lowest, as it does in Ge.", "Through its 4 S, Ag shares corners with 12 In. Through its 4 S, In1 shares corners with 12 In (In–S–In 120°). Through its 6 S, In2 shares edges with 6 In, and corners with 3 Ag and 3 In (In–S–In 120°).", "Learned potentials relaxed some other structures of this formula and put them higher, and DFT didn't calculate them, so one may still be lower. The nearest are in space groups P-42m and C2, and are estimated to lie about 40 and 40 meV per atom higher.", "No moments survive from a start with parallel spins.", "The band gap is indirect, from a point near k = (0.4, 0.4, 0) to Γ. The least direct gap lies at Γ. Here k is in the reciprocal axes of the conventional cell."]}, "run_times": {"relaxation_and_ground_state": ["The learned potential PET-MAD, first guess at the structure, which DFT may not use (14 atoms): 10 s on 4 vCPUs (Intel Xeon).", "r²SCAN single point, 3 runs (14 atoms): from 11 s (3×3×3 k-mesh, spin-polarised) to 15 s (5×5×5 k-mesh) on 4 vCPUs (AMD EPYC), summing to 39 s.", "r²SCAN relaxation (14 atoms, 4×4×4 k-mesh, 5 steps): 21 s on 4 vCPUs (AMD EPYC).", "r²SCAN single point with band energies, 3 runs (14 atoms, 4×4×4 k-mesh): from 13 s (bands at 13 k-points) to 18 s (bands at 33 k-points) on 4 vCPUs (AMD EPYC), summing to 48 s.", "Together these used 7.9 vCPU-minutes."]}}